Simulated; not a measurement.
{"material": "amorphous SiO₂/largely crystalline HfO₂ with an oxide layer of 75% Dy and 25% Nb", "family": "dipole layers between amorphous silica and largely crystalline hafnia", "design": {"dopant": "Dy", "codopant": "Nb", "share": 25}, "added_cations_1e14_per_cm2": {"Dy": 5.44, "Nb": 1.81}, "method": "Learned potentials made this structure. NEP89 quenched the two films, and PET-MAD relaxed them, and then, with every mass set to 25 u, melted the middle of the stack at 5000 K, held it at 3200 K for 4.5 ps, cooled it to 1400 K in 9 ps and then to 100 K, and relaxed it. r²SCAN in our DFT code at 500 eV (PAW, Γ point, dipole correction) then relaxed it for up to 12 steps, towards 0.12 eV/Å. Atoms tagged 0 stayed where the potentials put them, and those tagged 2 moved as one body. The undoped stacks' and crystalline oxides' values were calculated beforehand in our DFT code, with the same PAW files. A threshold shift is the vacuum step of a blank, which is the same stack with a layer of HfO₂, less this stack's. The learned potential is poor for open 4f shells, so it melted Y in place of Dy, and only the DFT relaxation tells the two apart. There Dy is trivalent, with its 4f electrons held in the core, so their levels are left out of the gap.", "check_against_measurements": "This method missed its check: for six elements, differences between mean shifts were 0.32 V off, where 0.25 was allowed and predicting no change gives 0.44. That supports a large change's direction, and not its size. The other quantities are unchecked. Measured with Dy alone, in other stacks: about −0.25 V from a 1 nm cap, of which an unknown share reached the interface (Van Elshocht et al., Journal of Vacuum Science and Technology B 27, 209, 2009). No measured shift was compared for Nb.", "limits": "There is no silicon channel, gate metal or fixed charge, and the layer was put at the interface by hand. The potentials have no explicit long-range electrostatics. PET-MAD's energies favour large dipoles more than r²SCAN's do, so it probably exaggerates differences between layers. The slab's free faces can set its gap. The melt's height is fixed by an assumed volume for each oxide, which the added thickness mostly repeats.", "note": "This is one small glass. Its step scatters from glass to glass by 0.6 to 1.2 V, depending on the layer, so only the mean of many is a prediction. A state's shares are as our DFT code divides it among the atoms, and another division would give other shares.", "caution": "Some of these results are doubtful; see the notes after them.", "zero_of_the_shifts": "The blank only adds HfO₂ to HfO₂, which should shift nothing, yet its vacuum step lies 0.26 ± 0.05 V from that of the stack with no layer, for an unknown cause. So the zero of these shifts is unsure by about that much, and those from the blank were mostly more negative than the measured ones.", "threshold_shift_of_all_cells_V": {"mean": -0.32, "standard_error": 0.066, "cells": 128, "mean_from_the_stack_with_no_layer": -0.056}, "r2SCAN": {"vacuum_step_hafnia_less_silica_eV": -0.725, "slab_gap_eV": 3.917, "highest_filled_state_shares": {"O": 0.94, "Si": 0.01, "Hf": 0.0, "Nb": 0.0, "Dy": 0.04}, "lowest_empty_state_shares": {"O": 0.33, "Si": 0.0, "Hf": 0.08, "Nb": 0.56, "Dy": 0.02}, "threshold_shift_V": -0.243, "largest_force_left_eV_per_angstrom": 0.041, "dopants": {"Dy": {"effective_coordination_number": 5.16, "oxygen_bond_angstrom": 2.247, "share_of_its_oxygens_on_Si": 0.36, "share_of_its_oxygens_on_Hf": 0.52}, "Nb": {"effective_coordination_number": 4.84, "oxygen_bond_angstrom": 1.917, "share_of_its_oxygens_on_Si": 0.2, "share_of_its_oxygens_on_Hf": 0.5}}, "Si_O_Si_bridges": 41, "oxygens_on_one_Si": 13, "O_O_bonds": 0}, "structure_from_the_learned_potentials": {"cell_angstrom": [10.5, 10.5, 30.0], "elements": "O O O Si O O Si O O Si Si Si O O Si Si O Si O Si O Si Si Si O O Si O Si O O O Si Si O O Si O O Si O O Si O O O O O O O O O O Si O Si Si O O Si O O O O O O O O Si O O O O Hf Hf O O O O O O O O Hf Hf O O Hf O O O Hf O O O O Hf Hf O O O O Hf O Hf O O O Hf O Hf Hf O O O O O Hf Hf Hf O O O Hf Hf O O Hf O Hf O O O Hf O Hf O O O O Hf O Hf O Nb Dy O O O O Nb Dy O O O Dy O O O Dy Dy O Dy O O O", "tags": "0110111100111100010000100000110111010111101111010000110011100111100010102121122122212112121111111122221112222122121112211221221112222211211222111111111111111111111111", "positions_angstrom": [[9.99, 1.163, 5.682], [10.394, 10.252, 15.452], [3.369, 2.781, 13.931], [6.334, 0.602, 7.472], [10.45, 8.406, 9.621], [2.264, 4.824, 15.46], [0.934, 5.218, 11.929], [2.551, 0.074, 12.186], [8.33, 4.993, 8.174], [7.31, 4.896, 9.438], [0.628, 2.618, 9.536], [4.436, 9.009, 10.1], [7.821, 8.855, 10.672], [1.059, 4.465, 10.408], [10.016, 8.405, 8.062], [2.273, 7.023, 7.292], [2.165, 5.665, 6.394], [7.627, 7.336, 11.261], [5.89, 4.426, 8.758], [10.462, 2.546, 6.471], [2.137, 4.033, 8.463], [7.879, 7.685, 6.248], [9.714, 3.642, 13.749], [8.198, 4.75, 6.557], [9.816, 9.944, 7.561], [5.176, 10.099, 6.92], [4.969, 8.501, 7.142], [7.59, 0.715, 6.453], [8.477, 2.493, 11.257], [6.85, 6.25, 10.259], [8.616, 7.689, 7.686], [10.079, 4.868, 12.694], [2.126, 3.856, 14.214], [10.377, 7.786, 11.105], [2.608, 6.528, 8.817], [7.778, 3.762, 10.506], [9.007, 10.452, 6.236], [6.629, 6.088, 16.503], [3.681, 5.011, 10.62], [7.046, 10.261, 10.425], [3.996, 2.05, 11.286], [3.49, 7.952, 6.697], [1.268, 0.09, 16.323], [10.227, 8.841, 12.292], [7.678, 1.089, 11.095], [5.334, 1.434, 13.485], [8.546, 9.016, 5.485], [2.188, 4.814, 12.855], [6.987, 0.029, 8.837], [0.841, 7.789, 7.341], [8.214, 6.169, 5.715], [1.482, 3.083, 6.11], [3.962, 7.949, 11.212], [4.568, 2.644, 12.688], [6.249, 7.796, 6.404], [5.566, 3.624, 7.359], [2.506, 5.13, 9.637], [6.862, 7.246, 12.661], [1.841, 1.716, 9.978], [2.477, 4.132, 6.878], [10.492, 2.224, 8.054], [0.702, 3.037, 14.118], [5.561, 9.91, 10.918], [3.401, 10.224, 9.729], [8.948, 4.109, 15.054], [5.664, 2.043, 7.672], [4.088, 3.887, 6.731], [4.992, 8.235, 8.73], [2.944, 0.857, 10.858], [6.736, 4.058, 6.311], [1.128, 6.774, 11.479], [9.41, 3.754, 6.127], [3.532, 0.323, 22.501], [1.18, 1.844, 19.226], [2.119, 5.579, 22.986], [5.346, 1.629, 16.428], [2.56, 0.298, 18.95], [8.74, 2.081, 24.466], [8.742, 9.077, 24.467], [4.981, 8.912, 20.672], [1.004, 0.33, 22.701], [6.255, 3.831, 22.701], [0.682, 9.08, 24.513], [5.999, 5.629, 18.402], [10.036, 0.329, 24.093], [1.712, 9.154, 17.004], [4.756, 9.67, 14.84], [2.12, 9.079, 22.987], [4.871, 5.584, 20.358], [8.741, 5.581, 24.468], [10.098, 6.891, 15.319], [8.48, 3.834, 20.358], [4.788, 2.172, 20.322], [8.035, 0.675, 18.378], [7.587, 5.582, 20.965], [1.931, 3.858, 19.044], [3.758, 7.311, 20.336], [8.785, 0.541, 20.251], [8.783, 7.324, 22.509], [3.49, 9.077, 24.459], [8.784, 0.325, 22.51], [0.682, 2.08, 24.514], [8.631, 9.902, 16.816], [7.864, 9.116, 20.593], [1.17, 9.072, 18.997], [6.256, 0.332, 22.701], [3.53, 3.827, 22.503], [1.002, 3.829, 22.698], [4.783, 7.329, 24.088], [9.955, 5.235, 20.179], [7.372, 9.08, 22.994], [2.118, 2.08, 22.986], [9.727, 8.902, 17.985], [5.93, 2.08, 24.515], [6.815, 9.074, 17.056], [7.537, 4.121, 18.574], [7.503, 2.071, 20.823], [4.783, 0.328, 24.087], [10.036, 3.829, 24.092], [10.144, 8.586, 14.258], [0.175, 0.057, 19.982], [1.005, 7.329, 22.7], [6.257, 7.331, 22.703], [3.718, 3.864, 20.261], [4.783, 3.829, 24.087], [5.93, 5.579, 24.515], [0.319, 5.656, 17.57], [6.308, 8.869, 18.998], [5.366, 0.132, 18.924], [7.37, 2.081, 22.993], [3.488, 2.078, 24.457], [3.49, 5.581, 24.458], [0.683, 5.578, 24.513], [10.036, 7.329, 24.092], [9.868, 2.425, 19.892], [8.804, 7.159, 20.402], [3.532, 7.325, 22.502], [2.34, 2.056, 20.892], [7.575, 7.049, 18.864], [8.781, 3.828, 22.51], [7.371, 5.58, 22.995], [5.93, 9.082, 24.514], [3.926, 0.267, 20.393], [0.215, 7.494, 19.941], [4.379, 0.975, 15.07], [3.295, 8.798, 13.219], [8.759, 2.681, 12.836], [1.634, 8.228, 14.418], [4.462, 7.081, 13.984], [2.354, 5.64, 20.859], [1.076, 5.665, 19.273], [6.07, 2.141, 18.473], [5.394, 3.972, 12.609], [8.258, 8.919, 14.969], [2.327, 7.097, 18.66], [6.228, 7.874, 15.062], [9.923, 2.381, 10.541], [2.51, 0.709, 15.499], [2.405, 8.969, 20.762], [4.927, 5.999, 12.129], [8.82, 5.574, 16.515], [4.958, 7.432, 18.548], [1.716, 6.813, 16.103], [0.668, 1.163, 17.381], [4.783, 3.996, 18.41], [9.129, 6.755, 11.15]]}, "structure_after_r2SCAN": {"cell_angstrom": [10.5, 10.5, 30.0], "elements": "O O O Si O O Si O O Si Si Si O O Si Si O Si O Si O Si Si Si O O Si O Si O O O Si Si O O Si O O Si O O Si O O O O O O O O O O Si O Si Si O O Si O O O O O O O O Si O O O O Hf Hf O O O O O O O O Hf Hf O O Hf O O O Hf O O O O Hf Hf O O O O Hf O Hf O O O Hf O Hf Hf O O O O O Hf Hf Hf O O O Hf Hf O O Hf O Hf O O O Hf O Hf O O O O Hf O Hf O Nb Dy O O O O Nb Dy O O O Dy O O O Dy Dy O Dy O O O", "tags": "0110111100111100010000100000110111010111101111010000110011100111100010102121122122212112121111111122221112222122121112211221221112222211211222111111111111111111111111", "positions_angstrom": [[9.99, 1.163, 5.682], [10.267, 10.161, 15.293], [3.355, 2.714, 13.835], [6.334, 0.602, 7.472], [10.449, 8.378, 9.608], [2.209, 4.71, 15.397], [0.882, 5.162, 11.908], [2.588, 0.069, 12.162], [8.33, 4.993, 8.174], [7.31, 4.896, 9.438], [0.614, 2.621, 9.541], [4.405, 8.996, 10.087], [7.806, 8.841, 10.658], [1.002, 4.434, 10.372], [10.016, 8.405, 8.062], [2.273, 7.023, 7.292], [2.165, 5.665, 6.394], [7.607, 7.326, 11.235], [5.89, 4.426, 8.758], [10.462, 2.546, 6.471], [2.137, 4.033, 8.463], [7.879, 7.685, 6.248], [9.696, 3.544, 13.721], [8.198, 4.75, 6.557], [9.816, 9.944, 7.561], [5.176, 10.099, 6.92], [4.969, 8.501, 7.142], [7.59, 0.715, 6.453], [8.447, 2.466, 11.231], [6.832, 6.254, 10.226], [8.616, 7.689, 7.686], [10.039, 4.813, 12.696], [2.096, 3.76, 14.139], [10.36, 7.747, 11.076], [2.608, 6.528, 8.817], [7.77, 3.764, 10.505], [9.007, 10.452, 6.236], [6.442, 5.976, 16.32], [3.642, 4.966, 10.607], [7.017, 10.243, 10.418], [4.02, 2.04, 11.205], [3.49, 7.952, 6.697], [1.155, -0.002, 16.134], [10.209, 8.826, 12.228], [7.632, 1.074, 11.082], [5.344, 1.398, 13.394], [8.546, 9.016, 5.485], [2.144, 4.734, 12.798], [6.987, 0.029, 8.837], [0.841, 7.789, 7.341], [8.214, 6.169, 5.715], [1.482, 3.083, 6.11], [3.898, 7.921, 11.163], [4.587, 2.619, 12.618], [6.249, 7.796, 6.404], [5.566, 3.624, 7.359], [2.475, 5.127, 9.628], [6.841, 7.21, 12.629], [1.813, 1.704, 9.99], [2.477, 4.132, 6.878], [10.492, 2.224, 8.054], [0.687, 2.924, 14.022], [5.538, 9.871, 10.91], [3.39, 10.218, 9.69], [8.925, 3.937, 15.042], [5.664, 2.043, 7.672], [4.088, 3.887, 6.731], [4.992, 8.235, 8.73], [2.952, 0.851, 10.826], [6.736, 4.058, 6.311], [1.094, 6.717, 11.454], [9.41, 3.754, 6.127], [3.372, 0.188, 22.286], [1.03, 1.744, 19.026], [1.96, 5.445, 22.771], [5.178, 1.478, 16.298], [2.412, 0.179, 18.757], [8.58, 1.946, 24.25], [8.582, 8.942, 24.251], [4.821, 8.77, 20.481], [0.844, 0.196, 22.485], [6.096, 3.697, 22.486], [0.522, 8.946, 24.297], [5.824, 5.492, 18.205], [9.876, 0.195, 23.878], [1.559, 9.061, 16.836], [4.662, 9.57, 14.648], [1.96, 8.945, 22.771], [4.7, 5.457, 20.155], [8.581, 5.447, 24.253], [9.878, 6.802, 15.256], [8.326, 3.712, 20.153], [4.639, 2.046, 20.126], [7.891, 0.638, 18.166], [7.404, 5.454, 20.741], [1.774, 3.742, 18.857], [3.594, 7.184, 20.127], [8.64, 0.429, 20.032], [8.624, 7.19, 22.293], [3.33, 8.943, 24.244], [8.624, 0.19, 22.294], [0.522, 1.946, 24.298], [8.463, 9.866, 16.626], [7.704, 8.996, 20.377], [1.0, 8.974, 18.809], [6.096, 0.198, 22.485], [3.371, 3.692, 22.287], [0.843, 3.695, 22.483], [4.624, 7.195, 23.872], [9.794, 5.128, 20.045], [7.212, 8.946, 22.778], [1.958, 1.946, 22.77], [9.558, 8.882, 17.815], [5.77, 1.945, 24.299], [6.686, 8.974, 16.889], [7.4, 4.021, 18.361], [7.342, 1.947, 20.598], [4.623, 0.194, 23.871], [9.876, 3.694, 23.877], [9.986, 8.477, 14.173], [0.039, -0.029, 19.797], [0.845, 7.194, 22.484], [6.097, 7.197, 22.487], [3.558, 3.729, 20.049], [4.624, 3.695, 23.872], [5.77, 5.445, 24.3], [0.138, 5.477, 17.415], [6.144, 8.726, 18.815], [5.236, -0.001, 18.753], [7.21, 1.946, 22.777], [3.329, 1.943, 24.241], [3.331, 5.446, 24.242], [0.524, 5.444, 24.297], [9.876, 7.194, 23.876], [9.708, 2.315, 19.671], [8.638, 7.029, 20.199], [3.373, 7.191, 22.286], [2.199, 1.932, 20.682], [7.433, 6.915, 18.644], [8.621, 3.694, 22.294], [7.211, 5.446, 22.779], [5.77, 8.947, 24.298], [3.773, 0.144, 20.188], [0.041, 7.38, 19.726], [4.274, 0.872, 14.886], [3.136, 8.686, 13.164], [8.734, 2.607, 12.806], [1.466, 8.039, 14.313], [4.355, 6.992, 13.863], [2.193, 5.514, 20.654], [0.899, 5.55, 19.107], [5.944, 2.015, 18.311], [5.406, 3.953, 12.565], [8.098, 8.917, 14.779], [2.143, 6.968, 18.45], [6.123, 7.796, 14.923], [9.89, 2.358, 10.515], [2.39, 0.546, 15.253], [2.238, 8.833, 20.552], [4.921, 5.97, 12.057], [8.62, 5.444, 16.431], [4.792, 7.301, 18.35], [1.525, 6.671, 16.01], [0.59, 1.117, 17.162], [4.628, 3.857, 18.214], [9.104, 6.723, 11.129]]}, "notes_on_the_results": {"known_limit": "Where our DFT code holds a lanthanide's 4f shell in the core, it uses pslibrary's PAW files with an added f projector. That projector was set by agreement with VASP, so a repeat in VASP isn't wholly independent. "}, "run_times": ["melt and quench of 2 cells with the learned potential PET-MAD, 64 runs (166 atoms): 2,020 to 5,031 s each on 4 vCPUs (AMD EPYC, Intel Xeon).", "r²SCAN relaxation in our DFT code, 128 runs (166 atoms): 117 to 952 s each on 16 vCPUs (AMD EPYC, Intel Xeon).", "HSE06 single point in our DFT code, 4 runs (166 atoms): 514 to 1,185 s each on 16 vCPUs (AMD EPYC, Intel Xeon)."]}